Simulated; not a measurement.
{"formula": "LiMn3(HPO4)2(PO4)", "space_group": "C2/c", "property": "electric field gradients and quadrupole couplings", "method": {"name": "r²SCAN+U (U = 1.7 eV on Mn)", "program": "dft", "known_error": "In our tests on 74 crystals, none a known magnet or with a U, 83 quadrupole couplings lay typically 10% from the measured ones, but small ones can be far off, and in four salts with nearly degenerate d orbitals Fe's Mössbauer splittings were mostly 1.6 to 3 times too large."}, "notes": ["The gradients are for atoms at rest. Vzz is the tensor's principal value of largest size. A coupling is the size of eQVzz/h, for the isotope's tabulated quadrupole moment Q (Stone, IAEA, INDC(NDS)-0833, 2021). A site's number counts its element's sites in the structure's order.", "The gradients are those of the magnetic state, whose order, uneven filling of the orbitals or slight distortion can give a site a gradient or an asymmetry that the structure's symmetry forbids. Where it makes a site's atoms differ, the largest is given. An NQR line leaves out the hyperfine field of that order, which would split it.", "Our tests had no ²H. Where water or a CH₃, NH₃ or NH₄ group turns, a measured coupling is an average, and can be far smaller.", "The remaining notes are on the crystal's structure and ground state.", "In our tests on oxides of divalent Mn or Ni, the gap in r²SCAN with a U was mostly too narrow, by up to 1.8 eV.", "r²SCAN+U can choose the wrong magnetic order, or give one to a crystal that really has none."], "caution": "Some of these results are doubtful; see the notes after them.", "structure": {"cell": {"a": 11.902, "b": 12.576, "c": 6.603, "beta": 115.1}, "sites": [["Li", "4e", 0, -0.0259, 0.25], ["Mn", "4e", 0, 0.7067, 0.25], ["Mn", "8f", 0.2027, 0.1595, 0.6146], ["H", "8f", 0.1289, 0.4956, 0.8171], ["P", "4e", 0, 0.3274, 0.25], ["P", "8f", 0.2051, 0.1102, 0.106], ["O", "8f", 0.0367, 0.2585, 0.4614], ["O", "8f", 0.1096, 0.3989, 0.268], ["O", "8f", 0.1363, 0.0048, 0.0862], ["O", "8f", 0.1427, 0.1683, 0.8801], ["O", "8f", 0.1558, 0.4138, 0.8542], ["O", "8f", 0.2092, 0.1796, 0.2966]], "relaxed_in": "r²SCAN+U (U = 1.7 eV on Mn)", "starting_structure": "a calculated one from the Materials Project"}, "values": {"sites": {"Li": {"Vzz_1e21_V_per_m2": 0.162, "asymmetry": 0.72, "isotope": "7Li", "quadrupole_coupling_size_MHz": 0.156, "highest_NQR_line_MHz": 0.085}, "Mn1": {"Vzz_1e21_V_per_m2": -3.17, "asymmetry": 0.23, "Vzz_axis": "at 19° to its shortest bond (to O)", "isotope": "55Mn", "quadrupole_coupling_size_MHz": 25.3, "highest_NQR_line_MHz": 7.52}, "Mn2": {"Vzz_1e21_V_per_m2": 2.72, "asymmetry": 0.76, "Vzz_axis": "at 70° to its shortest bond (to O)", "isotope": "55Mn", "quadrupole_coupling_size_MHz": 21.7, "highest_NQR_line_MHz": 5.97}, "H": {"Vzz_1e21_V_per_m2": 1.16, "asymmetry": 0.39, "isotope": "2H", "quadrupole_coupling_size_MHz": 0.08, "highest_NQR_line_MHz": 0.068}, "P1": {"Vzz_1e21_V_per_m2": -1.07, "asymmetry": 0.55}, "P2": {"Vzz_1e21_V_per_m2": 2.86, "asymmetry": 0.64}, "O1": {"Vzz_1e21_V_per_m2": 9.3, "asymmetry": 0.49, "isotope": "17O", "quadrupole_coupling_size_MHz": 5.76, "highest_NQR_line_MHz": 1.66}, "O2": {"Vzz_1e21_V_per_m2": 9.27, "asymmetry": 0.6, "isotope": "17O", "quadrupole_coupling_size_MHz": 5.74, "highest_NQR_line_MHz": 1.62}, "O3": {"Vzz_1e21_V_per_m2": 8.61, "asymmetry": 0.24, "isotope": "17O", "quadrupole_coupling_size_MHz": 5.33, "highest_NQR_line_MHz": 1.58}, "O4": {"Vzz_1e21_V_per_m2": 8.77, "asymmetry": 0.27, "isotope": "17O", "quadrupole_coupling_size_MHz": 5.43, "highest_NQR_line_MHz": 1.61}, "O5": {"Vzz_1e21_V_per_m2": -10.5, "asymmetry": 0.92, "isotope": "17O", "quadrupole_coupling_size_MHz": 6.52, "highest_NQR_line_MHz": 1.75}, "O6": {"Vzz_1e21_V_per_m2": 9.3, "asymmetry": 0.56, "isotope": "17O", "quadrupole_coupling_size_MHz": 5.76, "highest_NQR_line_MHz": 1.64}}}, "ground_state": {"method": "r²SCAN+U", "program": "dft", "energy_above_hull_meV_per_atom": 8, "magnetic_order": "antiferromagnetic"}, "notes_on_the_results": {"notes": ["By Löwdin's projections, Mn1's d orbitals hold 5.19 electrons, and dxy + dx²−y² − (dxz + dyz)/2 − dz² is −0.02, with z along the axis of Vzz; Mn2's d orbitals hold 5.20 electrons, and dxy + dx²−y² − (dxz + dyz)/2 − dz² is +0.01, with z along the axis of Vzz. These counts move charge from anions to cations, so they compare only between sites with like neighbours, and to about 0.03 electron. A positive imbalance makes Vzz more positive, but uneven p orbitals, which aren't counted, often outweigh it.", "Where the asymmetry is near 1, Vzz's sign and axis say little.", "The remaining notes are on the crystal's structure and ground state.", "In rougher runs, whose k-points may differ, another magnetic order lies only 2.6 meV per Mn above the one that is given, and has a gap in r²SCAN+U that is about 0.3 eV narrower."]}, "run_times": {"this_property": ["r²SCAN+U single point with electric field gradients (84 atoms, 48 k-points, spin-polarised): 8.3 min on 16 vCPUs (Intel Xeon).", "r²SCAN+U single point (84 atoms, 48 k-points, spin-polarised): 7.1 min on 16 vCPUs (Intel Xeon).", "Together these used 4.1 vCPU-hours."]}}